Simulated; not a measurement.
{"formula": "Mg14NbGa", "space_group": "Amm2", "property": "orbital make-up of the electronic states", "method": {"name": "r²SCAN, with Löwdin's projections of the states", "program": "our DFT code", "known_error": "In our tests on 61 crystals, our DFT code and VASP agreed within 0.05 eV on a centre and 1 point on a share nine times in ten, but another choice of orbitals often changes a share by 10 to 60% of itself, and typically moves a centre by 0.1 eV, or by 0.3 for an early metal's d and 0.7 for a metal's p."}, "notes": ["Our DFT code projects the states on free atoms' orbitals, made orthogonal by Löwdin's method, and our own script averages over energy, so counts and shares are approximate.", "A shell's centre is the mean energy of the middle 80% of its filled states, over all its element's atoms, and its marks are the means around their 10% and 90% points. Its count includes its share of the bonds, so a formally empty shell has one too.", "Energies are from the Fermi level, and states are counted down to −17 eV. A shell may have gaps between its marks, so its centre is a mean and needn't be a level. Weight in a distant band can pull a mark far out, and the centre too.", "Densities of states are of both spins, and are converged to about 5%, except beside narrow peaks and in dips. Those at the Fermi level are averaged over about 0.1 eV, so beside a steep edge they take in its tail.", "The remaining notes are on the crystal's structure and ground state.", "r²SCAN can give a metal moments that are too large, or that the real one lacks, and can choose the wrong order."], "caution": "Some of these results are doubtful; see the notes after them.", "structure": {"cell": {"a": 10.138, "b": 6.161, "c": 10.933}, "sites": [["Mg", "2a", 0, 0, 0.0004], ["Mg", "2a", 0, 0, 0.5], ["Mg", "4c", 0.2546, 0, 0.1626], ["Mg", "4c", 0.2521, 0, 0.6617], ["Mg", "4d", 0, 0.2507, 0.7513], ["Mg", "4e", 0.5, 0.2473, 0.7499], ["Mg", "8f", 0.259, 0.2475, 0.4167], ["Nb", "2b", 0.5, 0, 0.5021], ["Ga", "2b", 0.5, 0, 0.0001]], "relaxed_in": "r²SCAN", "starting_structure": "a calculated one from the Alexandria database"}, "values": {"filled_shells": {"Nb 4d": {"electrons_per_atom": 5.0, "centre_eV": -1.42, "lower_mark_eV": -3.3, "upper_mark_eV": -0.4}, "Ga 4s": {"electrons_per_atom": 1.6, "centre_eV": -6.27, "lower_mark_eV": -7.7, "upper_mark_eV": -2.7}, "Ga 4p": {"electrons_per_atom": 3.4, "centre_eV": -2.58, "lower_mark_eV": -5.0, "upper_mark_eV": -0.8}}, "states_at_the_fermi_level_per_eV_per_atom": 0.38, "mean_states_per_eV_per_atom_in_ranges_from_the_fermi_level": {"−1.5 to 0 eV": 0.46, "−0.3 to 0 eV": 0.42, "0 to 0.3 eV": 0.41, "0 to 1.5 eV": 0.44}, "shares_at_the_fermi_level_percent": {"Nb 4d": 18, "Ga 4p": 5, "Ga 4s": 1, "the rest": 76}, "states_at_the_fermi_level_per_eV_per_atom_of_its_element": {"Nb 4d": 1.09, "Ga 4s": 0.059, "Ga 4p": 0.32}}, "ground_state": {"method": "r²SCAN", "program": "our DFT code", "energy_above_hull_meV_per_atom": 100, "magnetic_order": "antiferromagnetic"}, "notes_on_the_results": {"notes": ["Within 1.5 eV of the Fermi level the density of states, per eV and atom and averaged over about 0.1 eV, is highest (0.59) at −1.45 eV. Within 1.5 eV of the Fermi level it is lowest (0.35) at −0.55 eV.", "The rest of the states lies in shells that aren't named, such as most elements' outer s, or in no orbital, as between the atoms. At the Fermi level it is so large that the named shells are a poor description. Most metals' empty p shells aren't projected on, so their neighbours' counts and shares take in part of that weight.", "The remaining notes are on the crystal's structure and ground state.", "Learned potentials relaxed some other structures of this formula and put them higher, and DFT didn't calculate them, so one may still be lower."]}, "run_times": {"this_property": ["Our DFT code, r²SCAN single point with density of states (32 atoms, 6×6×6 k-mesh, 11×11×11 k-mesh for the density of states, spin-polarised): 20 min on 16 vCPUs (Intel Xeon)."]}}